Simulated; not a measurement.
{"formula": "La4RhPt3", "space_group": "Pmm2", "property": "orbital make-up of the electronic states", "method": {"name": "r²SCAN, with Löwdin's projections of the states", "program": "our DFT code", "known_error": "In our tests on 61 crystals, our DFT code and VASP agreed within 0.05 eV on a centre and 1 point on a share nine times in ten, but another choice of orbitals often changes a share by 10 to 60% of itself, and typically moves a centre by 0.1 eV, or by 0.3 for an early metal's d and 0.7 for a metal's p."}, "notes": ["Our DFT code projects the states on free atoms' orbitals, made orthogonal by Löwdin's method, and our own script averages over energy, so counts and shares are approximate.", "A shell's centre is the mean energy of the middle 80% of its filled states, over all its element's atoms, and its marks are the means around their 10% and 90% points. Its count includes its share of the bonds, so a formally empty shell has one too.", "Energies are from the Fermi level, and states are counted down to −12 eV, or −17 for La 5d. A shell may have gaps between its marks, so its centre is a mean and needn't be a level. Weight in a distant band can pull a mark far out, and the centre too.", "Densities of states are of both spins, and are converged to about 5%, except beside narrow peaks and in dips. Those at the Fermi level are averaged over about 0.1 eV, so beside a steep edge they take in its tail.", "The rest of the states lies in shells that aren't named, such as most elements' outer s, or in no orbital, as between the atoms. Most metals' empty p shells aren't projected on, so their neighbours' counts and shares take in part of that weight.", "The d shell of La is wide enough to take in part of the neighbours' states, so its weight in the filled states and at the Fermi level can be too high.", "The f shell of La is empty in the free atom, so its count is mixed in from other states, and its weight in the filled states and at the Fermi level depends much on the projection.", "These states are calculated without spin–orbit coupling, which would split Pt 5d."], "structure": {"cell": {"a": 3.991, "b": 4.49, "c": 11.101}, "sites": [["La", "1a", 0, 0, 0], ["La", "1b", 0, 0.5, 0.2795], ["La", "1c", 0.5, 0, 0.5131], ["La", "1d", 0.5, 0.5, 0.7808], ["Rh", "1a", 0, 0, 0.7435], ["Pt", "1b", 0, 0.5, 0.5571], ["Pt", "1c", 0.5, 0, 0.2355], ["Pt", "1d", 0.5, 0.5, 0.0558]], "relaxed_in": "r²SCAN", "starting_structure": "a calculated one from the Alexandria database"}, "values": {"filled_shells": {"La 5d": {"electrons_per_atom": 2.1, "centre_eV": -2.62, "lower_mark_eV": -4.6, "upper_mark_eV": -0.3}, "La 4f": {"electrons_per_atom": 0.2, "centre_eV": -2.36, "lower_mark_eV": -4.0, "upper_mark_eV": -0.4}, "Rh 4d": {"electrons_per_atom": 8.4, "centre_eV": -2.18, "lower_mark_eV": -3.5, "upper_mark_eV": -1.5}, "Pt 5d": {"electrons_per_atom": 8.9, "centre_eV": -3.43, "lower_mark_eV": -4.3, "upper_mark_eV": -2.3}}, "states_at_the_fermi_level_per_eV_per_atom": 0.67, "mean_states_per_eV_per_atom_in_ranges_from_the_fermi_level": {"−1.5 to 0 eV": 0.4, "−0.3 to 0 eV": 0.55, "0 to 0.3 eV": 0.76, "0 to 1.5 eV": 0.84}, "shares_at_the_fermi_level_percent": {"La 5d": 61, "Pt 5d": 6, "La 4f": 6, "Rh 4d": 4, "the rest": 23}, "states_at_the_fermi_level_per_eV_per_atom_of_its_element": {"La 5d": 0.82, "La 4f": 0.079, "Rh 4d": 0.2, "Pt 5d": 0.11}}, "ground_state": {"method": "r²SCAN", "program": "our DFT code", "energy_above_hull_meV_per_atom": 5, "magnetic_order": "none"}, "notes_on_the_results": {"notes": ["Within 1.5 eV of the Fermi level the density of states, per eV and atom and averaged over about 0.1 eV, is highest (1.27) at the upper end of that range. Within 1.5 eV of the Fermi level it is lowest (0.15) at −0.95 eV."]}, "run_times": {"this_property": ["Our DFT code, r²SCAN single point with density of states (8 atoms, 288 k-points, 1,530-point k-mesh for the density of states): 56 s on 16 vCPUs (AMD EPYC)."]}}